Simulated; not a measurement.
{"formula": "CeGdO2I2", "space_group": "P4mm", "property": "band gap", "method": {"name": "HSE06, without phonons or spin–orbit coupling", "program": "dft", "known_error": "We have no test on such magnets, and in our tests on 44 magnetic insulators of 3d metals HSE06 missed the measured gap by 0.7 eV on average."}, "notes": ["Whether the gap is direct is judged in the zone of the magnetic cell, which is twice as large as the crystal's primitive cell and folds its bands.", "Spin–orbit coupling, which is left out, splits a partly filled f shell, and may change this gap markedly.", "The remaining notes are on the crystal's structure and ground state.", "r²SCAN leaves the 4f electron of trivalent Ce at the Fermi level, which can make an insulator a metal. A partly filled 4f shell has several states in r²SCAN, and a calculation can end in one that is up to 0.1 eV per atom above the lowest.", "r²SCAN+rVV10 can choose the wrong magnetic order, or give one to a crystal that really has none."], "structure": {"cell": {"a": 4.034, "c": 9.175}, "sites": [["Ce", "1a", 0, 0, 0], ["Gd", "1b", 0.5, 0.5, 0.25], ["O", "2c", 0.5, 0, 0.1309], ["I", "1a", 0, 0, 0.4524], ["I", "1b", 0.5, 0.5, 0.7948]], "relaxed_in": "r²SCAN+rVV10", "starting_structure": "a calculated one from the Open Quantum Materials Database"}, "values": {"band_gap_eV": 3.6, "gap_type": "direct", "least_direct_gap_eV": 3.6, "band_gap_with_spin_orbit_eV": null}, "ground_state": {"method": "r²SCAN+rVV10", "program": "dft", "energy_above_hull_meV_per_atom": 8, "band_gap_eV": 0.72, "band_gap_with_spin_orbit_eV": 0.69, "magnetic_order": "antiferromagnetic"}, "notes_on_the_results": {"notes": ["HSE06 with spin–orbit coupling isn't set up here for magnets. The change that the coupling makes in r²SCAN+rVV10 would leave a gap of 3.57 eV, but what it does to this partly filled shell there needn't hold in HSE06."]}, "run_times": {"this_property": ["HSE06 single point with band energies, with its SCF unconverged, 2 runs (12 atoms, 30 k-points, bands at 8 k-points, spin-polarised): 67 to 98 s each on 16 vCPUs.", "PBEsol+U single point, 3 runs (12 atoms, 8 k-points, spin-polarised): 12 to 83 s each on 4 vCPUs (AMD EPYC), summing to 1.9 min.", "PBEsol+U search for the lowest filling of the orbitals (12 atoms, 8 k-points, spin-polarised, light settings): 43 s on 4 vCPUs (AMD EPYC).", "HSE06 single point with band energies (12 atoms, 30 k-points, bands at 8 k-points, spin-polarised): 8.3 min on 16 vCPUs (Intel Xeon).", "Together these used 3.1 vCPU-hours."]}}